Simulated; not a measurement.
{"formula": "TiCl3", "space_group": "C2/c", "property": "altermagnetism and spin splitting", "method": {"name": "r²SCAN+U+rVV10 (U = 1.4 eV on Ti)", "program": "dft", "known_error": "Its classing of a given order agreed with a second analysis for all 137 antiferromagnets in our tests, so it is as sure as the calculated order and structure."}, "notes": ["These values belong to the calculated collinear order, which may well not be the real one, and another order would have others.", "The remaining notes are on the crystal's structure and ground state.", "In our tests on five chlorides and bromides, the gap in r²SCAN with a U was up to 1.5 eV too narrow.", "r²SCAN+U+rVV10 can choose the wrong magnetic order, or give one to a crystal that really has none.", "A U can give moments to a compound with one d electron that really has none, as it does the metal SrVO₃, and VO₂, whose ions really pair.", "With a U, an order of the d orbitals can distort a crystal far more than it really does."], "caution": "The crystal's structure or ground state is in some doubt; see the notes after the results.", "structure": {"cell": {"a": 6.107, "b": 10.847, "c": 11.642, "beta": 90.56}, "sites": [["Ti", "4e", 0, 0.0062, 0.25], ["Ti", "4e", 0, 0.328, 0.25], ["Cl", "8f", 0.149, 0.1673, 0.1291], ["Cl", "8f", 0.181, 0.1564, 0.6315], ["Cl", "8f", 0.1806, 0.4907, 0.1317]], "relaxed_in": "r²SCAN+U+rVV10 (U = 1.4 eV on Ti)", "starting_structure": "a measured one from the Crystallography Open Database"}, "values": {"is_altermagnet": false, "largest_spin_moment_within_a_sphere_μB": 0.82}, "ground_state": {"method": "r²SCAN+U+rVV10", "program": "dft", "energy_above_hull_meV_per_atom": 0, "magnetic_order": "antiferromagnetic", "kind_of_order_is_decided_in_this_method": false}, "notes_on_the_results": {"notes": ["In the calculated order, spins are opposed in all of the Ti1–Ti2 pairs at 3.49 Å and in none at 3.61 Å. An element's sites are numbered as they come in the structure. The real crystal's pattern can be another.", "It isn't an altermagnet, since a translation takes one spin's atoms to the other's, which makes the two spins' bands the same at every k-point. None of the orders that were searched is one.", "The remaining notes are on the crystal's structure and ground state.", "The crystal's relaxation began in space group P-31c with 16 atoms in the primitive cell, and didn't keep that symmetry.", "The magnetic order is undecided, since the lowest states are too close to rank with confidence."]}}